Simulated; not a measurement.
{"formula": "C15H10Cl4N2O5", "space_group": "P-1", "property": "orbital make-up of the electronic states", "method": {"name": "r²SCAN+rVV10, with Löwdin's projections of the states", "program": "our DFT code", "known_error": "In our tests on 61 crystals, our DFT code and VASP agreed within 0.05 eV on a centre and 1 point on a share nine times in ten, but another choice of orbitals often changes a share by 10 to 60% of itself, and typically moves a centre by 0.1 eV, or by 0.3 for an early metal's d and 0.7 for a metal's p."}, "notes": ["Our DFT code projects the states on free atoms' orbitals, made orthogonal by Löwdin's method, and our own script averages over energy, so counts and shares are approximate.", "A shell's centre is the mean energy of the middle 80% of its filled states, over all its element's atoms, and its marks are the means around their 10% and 90% points. Its count includes its share of the bonds, so a formally empty shell has one too.", "Energies are from the valence-band top, and states are counted down to −12 eV. A shell may have gaps between its marks, so its centre is a mean and needn't be a level. Weight in a distant band can pull a mark far out, and the centre too.", "The shares of the highest filled and the lowest empty state are means over any states that are degenerate with them. Those within 0.3 eV can differ, since a flatter band nearby can outweigh that state.", "The rest of the states lies in shells that aren't named, such as most elements' outer s, or in no orbital, as between the atoms.", "The remaining notes are on the crystal's structure and ground state.", "In a crystal of molecules, the gap in r²SCAN+rVV10 was typically 35 to 45% narrower than by G₀W₀ in our tests."], "caution": "Some of these results are doubtful; see the notes after them.", "values": {"filled_shells": {"C 2p": {"electrons_per_atom": 2.5, "centre_eV": -5.05, "lower_mark_eV": -9.6, "upper_mark_eV": -0.6}, "H 1s": {"electrons_per_atom": 0.6, "centre_eV": -6.54, "lower_mark_eV": -10.6, "upper_mark_eV": -3.2}, "O 2p": {"electrons_per_atom": 4.7, "centre_eV": -3.4, "lower_mark_eV": -7.6, "upper_mark_eV": -0.8}, "N 2p": {"electrons_per_atom": 3.7, "centre_eV": -6.09, "lower_mark_eV": -10.8, "upper_mark_eV": -1.7}, "Cl 3p": {"electrons_per_atom": 5.0, "centre_eV": -3.22, "lower_mark_eV": -6.6, "upper_mark_eV": -1.2}}, "shares_within_0.3_eV_of_the_valence_band_top_percent": {"C 2p": 69, "Cl 3p": 16, "N 2p": 7, "O 2p": 7, "the rest": 1}, "shares_within_0.3_eV_of_the_conduction_band_bottom_percent": {"C 2p": 78, "O 2p": 8, "Cl 3p": 6, "H 1s": 1, "the rest": 7}, "shares_of_the_highest_filled_state_percent": {"C 2p": 71, "Cl 3p": 18, "N 2p": 9, "O 2p": 1, "the rest": 1}, "shares_of_the_lowest_empty_state_percent": {"C 2p": 77, "O 2p": 10, "Cl 3p": 4, "N 2p": 1, "H 1s": 1, "the rest": 7}}, "structure": {"cell": {"a": 6.794, "b": 8.434, "c": 15.056, "alpha": 84.09, "beta": 84.04, "gamma": 72.7}, "sites": [["C", "2i", 0.0206, 0.0568, 0.3167], ["C", "2i", 0.1142, 0.8885, 0.2789], ["C", "2i", 0.1448, 0.7648, 0.438], ["C", "2i", 0.1477, 0.8711, 0.1871], ["C", "2i", 0.1675, 0.7471, 0.3386], ["C", "2i", 0.1998, 0.4727, 0.8605], ["C", "2i", 0.2273, 0.7137, 0.154], ["C", "2i", 0.23, 0.3398, 0.9249], ["C", "2i", 0.241, 0.5896, 0.3063], ["C", "2i", 0.2392, 0.4332, 0.7717], ["C", "2i", 0.2695, 0.5717, 0.214], ["C", "2i", 0.2964, 0.1737, 0.9019], ["C", "2i", 0.2867, 0.4307, 0.6248], ["C", "2i", 0.3028, 0.2674, 0.7488], ["C", "2i", 0.3329, 0.1341, 0.8136], ["H", "2i", 0.0601, 0.1504, 0.467], ["H", "2i", 0.1497, 0.6009, 0.8777], ["H", "2i", 0.1994, 0.6607, 0.6862], ["H", "2i", 0.2038, 0.3648, 0.9951], ["H", "2i", 0.3008, 0.4738, 0.5553], ["H", "2i", 0.3183, 0.074, 0.9547], ["H", "2i", 0.3791, 0.0065, 0.7953], ["H", "2i", 0.3794, 0.1624, 0.6215], ["H", "2i", 0.3943, 0.0631, 0.3797], ["H", "2i", 0.3835, 0.9103, 0.6367], ["O", "2i", 0.0488, 0.1672, 0.5332], ["O", "2i", 0.1275, 0.0973, 0.3688], ["O", "2i", 0.1552, 0.8598, 0.7051], ["O", "2i", 0.2904, 0.7188, 0.4842], ["O", "2i", 0.4651, 0.9747, 0.6015], ["N", "2i", 0.2313, 0.5308, 0.6919], ["N", "2i", 0.3283, 0.2727, 0.6566], ["Cl", "2i", 0.0949, 0.0453, 0.1132], ["Cl", "2i", 0.2717, 0.6938, 0.0411], ["Cl", "2i", 0.2898, 0.4152, 0.3801], ["Cl", "2i", 0.3548, 0.3769, 0.1752]], "relaxed_in": "r²SCAN+rVV10", "starting_structure": "a measured one from the Crystallography Open Database"}, "ground_state": {"method": "r²SCAN+rVV10", "program": "our DFT code", "energy_above_hull_meV_per_atom": 235, "magnetic_order": "none"}, "notes_on_the_results": {"notes": ["What a shell has below the lowest energy that is counted, as in the 2s bands of N, O and F, is left out, so its count can be short. That limit may run through a band here, so the marks and centres of H 1s and N 2p may depend on it.", "The remaining notes are on the crystal's structure and ground state.", "Its volume ends 6% smaller than in the measured structure from which it began. The calculation leaves out thermal and zero-point expansion."]}, "run_times": {"this_property": ["Our DFT code, r²SCAN+rVV10 single point with density of states (72 atoms, 36 k-points, 252-point k-mesh for the density of states): 6.4 min on 16 vCPUs (Intel Xeon)."]}}